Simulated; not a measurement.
{"formula": "MgHfIr4Zn2", "space_group": "P4/mmm", "property": "relaxed structure and formation energy", "method": {"name": "r²SCAN", "program": "our DFT code", "known_error": "On alloys and other crystals with few anions or none in our tests, it missed measured formation enthalpies by 0.05 eV per atom and volumes by 1.5% on average. Its competing phases and elements may have used any of our builds. Put on one zero, their energies agreed within 0.13 meV per atom in nine of ten, but about one magnetic run in fifty ended in another state."}, "notes": ["A learned potential took the relaxation's first steps, and DFT finished it. No distortion of lower symmetry was looked for, except any that an order of spins or orbitals brings, so the crystal may be unstable against one.", "The values with spin–orbit coupling rest on a further run, with no atom moved. All the others leave it out. In our tests on six compounds, our DFT code and VASP differed by 0.01 eV per atom on average in the coupling's effect on the formation energy.", "The hull is built from a list of measured and predicted phases of these elements, in the same method. Most of those were relaxed by a learned potential and then loosely by DFT, which in a few left the potential's cell as it was.", "In our tests the cohesive energies of 22 transition metals missed by 0.4 eV per atom on average, and a compound carries its elements' errors in proportion.", "The states at the Fermi level are averaged over about 0.1 eV.", "A label such as Zn1 counts that element's sites, in the structure's order.", "Our list of phases has no other structure of this formula, so none was compared."], "values": {"formation_energy_eV_per_atom": -0.553, "energy_above_hull_meV_per_atom": 54, "cohesive_energy_eV_per_atom": 5.49, "band_gap_eV": 0.0, "states_at_fermi_level_per_eV_per_atom": 0.31, "unenhanced_sommerfeld_coefficient_mJ_per_K2_per_mol_of_atoms": 0.74, "density_g_per_cm3": 15.54, "volume_Å3_per_atom": 14.73, "magnetic_order": "none", "formation_energy_with_spin_orbit_eV_per_atom": -0.534, "band_gap_with_spin_orbit_eV": 0.0, "states_at_fermi_level_with_spin_orbit_per_eV_per_atom": 0.33, "dimensions_of_bonding": 3, "is_polar": false, "nearest_neighbours_Å": {"Ir–Zn": 2.65, "Mg–Ir": 2.65, "Hf–Ir": 2.7}, "neighbours": {"Mg": "8 Ir at 2.65 Å and 6 Zn at 3.09 Å", "Hf": "8 Ir at 2.70 Å and 6 Zn at 3.09 Å", "Ir": "2 Mg at 2.65 Å, 4 Zn (2 at 2.65 and 2 at 2.70 Å), 2 Hf at 2.70 Å and 6 Ir (1 at 3.00, 4 at 3.09 and 1 at 3.17 Å)", "Zn1": "8 Ir at 2.70 Å, 2 Mg at 3.09 Å and 4 Hf at 3.09 Å", "Zn2": "8 Ir at 2.65 Å, 2 Hf at 3.09 Å and 4 Mg at 3.09 Å"}, "lowest_mixture_of_other_formulas": [{"formula": "HfIr3", "space_group": "Pm-3m", "share_of_atoms": 0.5, "formation_energy_eV_per_atom": -0.848, "structure_is_from": "the Materials Project"}, {"formula": "Mg2IrZn3", "space_group": "R-3m", "share_of_atoms": 0.231, "formation_energy_eV_per_atom": -0.386, "structure_is_from": "Alexandria"}, {"formula": "MgIrZn", "space_group": "Imma", "share_of_atoms": 0.144, "formation_energy_eV_per_atom": -0.384, "structure_is_by_analogy": true}, {"formula": "Ir4Zn9", "space_group": "I4/mmm", "share_of_atoms": 0.125, "formation_energy_eV_per_atom": -0.305, "structure_is_from": "our own calculations"}], "energy_above_that_mixture_meV_per_atom": 54}, "structure": {"cell": {"a": 4.368, "c": 6.175}, "sites": [["Mg", "1a", 0, 0, 0], ["Hf", "1d", 0.5, 0.5, 0.5], ["Ir", "4i", 0, 0.5, 0.2429], ["Zn", "1b", 0, 0, 0.5], ["Zn", "1c", 0.5, 0.5, 0]], "relaxed_in": "r²SCAN", "before_relaxation": {"source": "a calculated one from the Open Quantum Materials Database", "space_group": "P4/mmm", "cell": {"a": 4.407, "c": 6.202}, "sites": [["Mg", "1a", 0, 0, 0], ["Hf", "1d", 0.5, 0.5, 0.5], ["Ir", "4i", 0, 0.5, 0.2438], ["Zn", "1b", 0, 0, 0.5], ["Zn", "1c", 0.5, 0.5, 0]]}}, "notes_on_the_results": {"notes": ["The formation energy is relative to hcp Mg, hcp Hf, fcc Ir and hcp Zn.", "No lower state came from starting with parallel spins."]}, "run_times": {"relaxation_and_ground_state": ["The learned potential PET-MAD, first guess at the structure, which DFT may not use (8 atoms): 11 s on 4 vCPUs (AMD EPYC).", "Our DFT code, r²SCAN single point, 5 runs (8 atoms): from 5 s (256 k-points, light settings) to 8 s (256 k-points, spin-polarised, light settings) on 4 vCPUs (AMD EPYC), summing to 35 s.", "Our DFT code, r²SCAN relaxation (8 atoms, 300 k-points, 4 steps): 9 s on 4 vCPUs (AMD EPYC).", "Our DFT code, r²SCAN relaxation (8 atoms, 720 k-points, 5 steps): 12 s on 16 vCPUs (AMD EPYC).", "Our DFT code, r²SCAN single point with band energies (8 atoms, 392 k-points, bands at 186 k-points): 13 s on 4 vCPUs (AMD EPYC).", "Our DFT code, r²SCAN single point with density of states (8 atoms, 245 k-points, 1,960-point k-mesh for the density of states): 12 s on 4 vCPUs (AMD EPYC).", "Our DFT code, r²SCAN+SOC single point with density of states (8 atoms, 245 k-points, 1,960-point k-mesh for the density of states): 21 s on 16 vCPUs (AMD EPYC).", "Together these used 14 vCPU-minutes."]}}